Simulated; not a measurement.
{"formula": "MgCdSe2", "space_group": "P3m1", "property": "band gap's change with temperature", "method": {"name": "the non-adiabatic theory of Allen, Heine and Cardona, with r²SCAN's electrons and harmonic phonons from displaced atoms in a supercell, and a learned potential's thermal expansion", "program": "VASP 6.6.1, with our DFT code for the Born charges, the electronic permittivity and the expansion's effect on the gap; UPET 0.3.1 for the learned potentials; phonopy 4.13.0 to test the phonons; and our own scripts for the force constants, the longest polar waves, Fröhlich's estimate and the expansion", "known_error": "In our tests on tetrahedral group IV, III–V and II–VI semiconductors, 12 slopes near 300 K were typically 12% off measurement, mostly too gentle, and 15 zero-point shifts 40% off (most against the values in Miglio et al., arXiv:2011.12765), mostly too large in size, but other crystals may err far more: in LiH the method missed nearly all of the gap's measured fall from 0 to 300 K."}, "notes": ["Each shift, and each change of the cell, is from the static crystal, whose atoms are at rest. A band edge's shift is positive upward in energy. The edges' wave vectors are the ground state's, and a real or warm crystal may order its valleys otherwise. Excitons, spin–orbit coupling and the phonons' anharmonicity are left out.", "The thermal expansion is by the quasi-harmonic approximation to first order, in the learned potential PET-OMAD, on a structure that the potential relaxed and DFT didn't. Its strains are put on the cell that is given, and DFT gives their effect on the gap.", "Such potentials' expansions are typically 10 to 20% off measurement, and sometimes far more, and they often err on which axis expands more.", "The phonons were calculated in one supercell, of 72 atoms and with one wave vector for its electrons, and interpolated to a mesh of 26×26×16, with a correction for longer polar waves.", "A broadening of the levels by 20 meV leaves the polar phonons' part of the slope unsure by about 20%, and usually too steep.", "The interpolation has the atoms' dipoles but not their quadrupoles, which overstates the piezoelectric coupling to sound, and can steepen the gap's fall by a few hundredths of a meV/K.", "The vibrations are calculated without rVV10, in the cell that was relaxed with it.", "Fröhlich's binding, αħω, is what the field of the polar phonons alone would give a carrier at its band edge, and is only for comparison. Its mass is the square of the mean of √m over directions and over the edge's bands, a polar phonon's energy from the edge.", "The gap at 300 K is the ground state's gap plus the shift, so it has that gap's error.", "The remaining notes are on the crystal's structure and ground state.", "The gap in r²SCAN+rVV10 is typically 20 to 30% too narrow, by our tests."], "structure": {"cell": {"a": 4.262, "c": 6.922}, "sites": [["Mg", "1a", 0, 0, 0], ["Cd", "1b", "1/3", "2/3", 0.4932], ["Se", "1a", 0, 0, 0.6285], ["Se", "1b", "1/3", "2/3", 0.1111]], "relaxed_in": "r²SCAN+rVV10", "starting_structure": "a calculated one from the Open Quantum Materials Database"}, "values": {"slope_at_300_K_meV_per_K": -0.59, "zero_point_shift_meV": -96, "shift_at_300_K_meV": -228, "change_from_0_to_300_K_meV": -132, "band_gap_at_300_K_in_r²SCAN+rVV10_eV": 1.67, "by_vibrations_at_a_fixed_lattice": {"slope_at_300_K_meV_per_K": -0.58, "zero_point_shift_meV": -85, "shift_at_300_K_meV": -220}, "by_thermal_expansion": {"slope_at_300_K_meV_per_K": -0.01, "zero_point_shift_meV": -11, "shift_at_300_K_meV": -9}, "valence_edge_at_a_fixed_lattice": {"at": "Γ", "slope_at_300_K_meV_per_K": 0.32, "zero_point_shift_meV": 53, "shift_at_300_K_meV": 127}, "conduction_edge_at_a_fixed_lattice": {"at": "Γ", "slope_at_300_K_meV_per_K": -0.25, "zero_point_shift_meV": -32, "shift_at_300_K_meV": -92}, "frohlich_coupling": {"hole": 1.4, "electron": 0.58}, "frohlich_binding_meV": {"hole": 43, "electron": 18}, "frohlich_mass_m_e": {"hole": 0.91, "electron": 0.16}, "mean_electronic_permittivity": 5.2, "mean_static_permittivity": 8.0, "mean_polar_phonon_meV": 31, "mean_phonon_meV": 19, "rms_displacement_along_one_axis_pm": {"Mg": {"0 K": 6.1, "300 K": 13.0}, "Se": {"0 K": 4.7, "300 K": 12.5}, "Cd": {"0 K": 4.8, "300 K": 14.6}}, "volume_change_in_a_learned_potential_percent": {"0 K": 0.4, "300 K": 0.38}, "axes_change_at_300_K_in_a_learned_potential_percent": {"a": 0.18, "c": 0.02}}, "ground_state": {"method": "r²SCAN+rVV10", "program": "our DFT code", "energy_above_hull_meV_per_atom": 13, "band_gap_eV": 1.9, "magnetic_order": "none"}, "notes_on_the_results": {"notes": ["A second learned potential, PET-MAD, gives its own expansion, likewise of a structure that it relaxed, which moves the gap by −11 meV at 0 K and −17 meV at 300 K, with a slope of −0.042 meV/K.", "Halving that mesh moves the shifts at 0 and 300 K by 12 and 2 meV, and the slope by 0.06 meV/K.", "In VASP's runs for the vibrations, the gap between the wave vectors of the ground state's edges is 1.93 eV before any shift."]}, "run_times": {"this_property": ["Our DFT code, r²SCAN single point (4 atoms, 196 k-points): 3 s on 4 vCPUs (AMD EPYC).", "Our DFT code, r²SCAN DFPT permittivity and Born charges with their ground state (4 atoms, 196 k-points, further k-points of its own for the field's response): 46 s on 4 vCPUs (AMD EPYC).", "The learned potential PET-OMAD, relaxation, and quasi-harmonic phonons in supercells (4-atom unit cell): 82 s on 4 vCPUs (AMD EPYC).", "Our DFT code, r²SCAN+rVV10 single point, 7 runs (4 atoms, 450 k-points): 5 to 11 s each on 4 vCPUs (AMD EPYC), summing to 49 s.", "Our DFT code, r²SCAN+rVV10 single point with band energies, 7 runs (4 atoms, 108 k-points, bands at 46 k-points): 4 to 9 s each on 4 vCPUs (AMD EPYC), summing to 49 s.", "The learned potential PET-MAD, relaxation, and quasi-harmonic phonons in supercells (4-atom unit cell): 2.0 min on 4 vCPUs (AMD EPYC)."]}}